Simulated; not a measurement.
{"formula": "Ba2CuTeO6", "space_group": "I4/mmm", "property": "magnetic ground state among collinear orders", "method": {"name": "r²SCAN", "program": "dft", "known_error": "On insulators without a U in our tests, it told rightly whether a magnet has a net moment or is an antiferromagnet in 124 of 135, missed measured ordered moments by 0.4 μB on average, and gave an order to 9 of 22 that really have none. Its competing phases and elements may have used one too. Put on one zero, their energies agreed within 0.13 meV per atom in nine of ten, but about one magnetic run in fifty ended in another state."}, "notes": ["The moments are spins alone, and a site's is that within a sphere whose radius is about 0.4 of its atom's shortest bond.", "A label such as O2 counts that element's sites, in the structure's order.", "The values with spin–orbit coupling rest on a further run, with no atom moved and the spins started along c. All the others leave it out.", "A real form can lie above another if it is made at high pressure or temperature. DFT can also misrank two forms, as r²SCAN puts rutile above anatase, and hcp Co above bcc."], "caution": "Some of these results are doubtful; see the notes after them.", "values": {"magnetic_order": "antiferromagnetic", "kind_of_order_is_decided_in_this_method": true, "net_moment_μB_per_formula_unit": 0.0, "site_moments_μB": {"Cu": [0.66, -0.66], "O2": [0.03, -0.03]}, "with_spin_orbit": {"sizes_of_spin_moments_μB": {"Cu": 0.66}}, "without_it_on_the_same_k_points": {"sizes_of_spin_moments_μB": {"Cu": 0.66}}, "list_of_orders": [{"order": "the ground state's order (spins opposed in all of the Cu–Cu pairs at 5.60 Å and half at 5.87 Å)", "energy_meV_per_magnetic_atom": -23}, {"order": "spins opposed in half of the Cu–Cu pairs at 5.60 Å and half at 5.87 Å", "energy_meV_per_magnetic_atom": -8.2}, {"order": "parallel spins", "energy_meV_per_magnetic_atom": 0}, {"order": "spins opposed in none of the Cu–Cu pairs at 5.60 Å and all at 5.87 Å", "energy_meV_per_magnetic_atom": 16.7}]}, "structure": {"cell": {"a": 5.588, "c": 8.729}, "sites": [["Ba", "4d", 0, 0.5, 0.25], ["Cu", "2a", 0, 0, 0], ["Te", "2b", 0, 0, 0.5], ["O", "4e", 0, 0, 0.2813], ["O", "8h", 0.2524, 0.2524, 0]], "relaxed_in": "r²SCAN", "starting_structure": "a measured one from the Crystallography Open Database"}, "ground_state": {"method": "r²SCAN", "program": "dft", "energy_above_hull_meV_per_atom": 7}, "notes_on_the_results": {"notes": ["By their coarse meshes of k-points, the list's energies can be several meV off.", "The crystal's relaxation began in space group I4/m with 10 atoms in the primitive cell, and ended within 0.03 Å of the higher symmetry of space group I4/mmm.", "The crystal lies 7 meV per atom above another structure of this formula, one from the Materials Project in space group P-1.", "Spins are opposed in all of the Cu–Cu pairs at 5.59 Å and in half at 5.89 Å. The spins form alternating (110) layers, 4.0 Å apart.", "This is the lowest state found from five collinear starts. The list's distances and energies, per Cu, are from rougher runs with fewer k-points, on the structure relaxed from parallel spins. With the two compared states relaxed and with the full k-points, this state lies 26 meV per Cu below parallel spins. The list leaves out the state without moments, which lies at +264.", "Without a U, the gap in r²SCAN of a compound with moments on an open d shell can be several times too narrow."]}}